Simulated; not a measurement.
{"formula": "RbTl4Cl5", "space_group": "Immm", "property": "relaxed structure and formation energy", "method": {"name": "r²SCAN+rVV10", "program": "our DFT code"}, "notes": ["A learned potential took the relaxation's first steps, and DFT finished it. No distortion of lower symmetry was looked for, except any that an order of spins or orbitals brings, so the crystal may be unstable against one.", "The values with spin–orbit coupling rest on a further run, with no atom moved. All the others leave it out. In our tests on six compounds, our DFT code and VASP differed by 0.01 eV per atom on average in the coupling's effect on the formation energy.", "The hull is built from a list of measured and predicted phases of these elements, in the same method. Most of those were relaxed by a learned potential and then loosely by DFT, which in a few left the potential's cell as it was.", "Without spin–orbit coupling, which lowers free atoms of Tl, Pb, Bi and Po, the cohesive energy is too high.", "A label such as Tl1 counts that element's sites, in the structure's order.", "The formation energy is relative to bcc Rb, hcp Tl and Cl₂ molecules.", "Our list of phases has no other structure of this formula, so none was compared.", "Without spin–orbit coupling, the gap in r²SCAN+rVV10 of a halide of Tl or Pb is typically about 10% too narrow.", "With spin–orbit coupling a gap in r²SCAN+rVV10 is usually too narrow, so it needn't be nearer the real one than the gap without."], "values": {"formation_energy_eV_per_atom": -1.396, "energy_above_hull_meV_per_atom": 32, "cohesive_energy_eV_per_atom": 3.08, "band_gap_eV": 2.93, "gap_is_direct": false, "least_direct_gap_eV": 2.95, "density_g_per_cm3": 5.48, "volume_Å3_per_atom": 32.71, "magnetic_order": "none", "formation_energy_with_spin_orbit_eV_per_atom": -1.325, "band_gap_with_spin_orbit_eV": 2.69, "least_direct_gap_with_spin_orbit_eV": 2.71, "dimensions_of_bonding": 3, "is_polar": false, "nearest_neighbours_Å": {"Tl–Cl": 3.17, "Rb–Cl": 3.2}, "neighbours": {"Rb": "6 Cl (2 at 3.20 and 4 at 3.24 Å) [RbCl₆ octahedron]", "Tl1": "6 Cl (2 at 3.18, 2 at 3.19 and 2 at 3.20 Å) [TlCl₆ octahedron]", "Tl2": "6 Cl (2 at 3.17, 2 at 3.20 and 2 at 3.21 Å) [TlCl₆ octahedron]", "Cl1": "2 Rb at 3.20 Å and 4 Tl at 3.21 Å", "Cl2": "4 Tl (2 at 3.18 and 2 at 3.20 Å) and 2 Rb at 3.24 Å", "Cl3": "6 Tl (2 at 3.17, 2 at 3.19 and 2 at 3.20 Å)"}, "lowest_mixture_of_other_formulas": [{"formula": "TlCl", "space_group": "Pm-3m", "share_of_atoms": 0.8, "formation_energy_eV_per_atom": -1.214, "structure_is_from": "the Materials Project"}, {"formula": "RbCl", "space_group": "Pm-3m", "share_of_atoms": 0.2, "formation_energy_eV_per_atom": -2.282, "structure_is_from": "the Materials Project"}], "energy_above_that_mixture_meV_per_atom": 32}, "structure": {"cell": {"a": 4.528, "b": 6.393, "c": 22.6}, "sites": [["Rb", "2a", 0, 0, 0], ["Tl", "4i", 0, 0, 0.2016], ["Tl", "4i", 0, 0, 0.3995], ["Cl", "2d", 0.5, 0, 0.5], ["Cl", "4j", 0.5, 0, 0.1026], ["Cl", "4j", 0.5, 0, 0.3013]], "relaxed_in": "r²SCAN+rVV10", "before_relaxation": {"source": "a calculated one from the Alexandria database", "space_group": "Immm", "cell": {"a": 4.627, "b": 6.538, "c": 23.121}, "sites": [["Rb", "2a", 0, 0, 0], ["Tl", "4i", 0, 0, 0.2009], ["Tl", "4i", 0, 0, 0.3993], ["Cl", "2d", 0.5, 0, 0.5], ["Cl", "4j", 0.5, 0, 0.1025], ["Cl", "4j", 0.5, 0, 0.3011]]}}, "notes_on_the_results": {"notes": ["Through its 6 Cl, Tl1 shares edges with 11 Tl, and corners with 4 Tl (Tl–Cl–Tl 178 to 180°). Through its 6 Cl, Tl2 shares edges with 8 Tl, and corners with 6 Tl (Tl–Cl–Tl 178 to 180°). That count leaves out Rb.", "The RbCl in the mixture lies 5 meV per atom below its usual form, which is in space group Fm-3m (COD 9009736).", "The relaxed crystal is itself among the listed phases, one from Alexandria.", "No moments survive from a start with parallel spins.", "The band gap is indirect, from the zone-boundary point k = (0.5, 0.5, 0.5) to a point near k = (0, 0.5, 0). The least direct gap lies at a point near k = (0, 0.5, 0). Here k is in the reciprocal axes of the conventional cell."], "on_the_method": {"known_error": "On compounds with a large volume per atom in our tests, it missed measured formation enthalpies by 0.06 eV per atom and volumes by 1.7% on average. Its competing phases and elements may have used any of our builds. Put on one zero, their energies agreed within 0.13 meV per atom in nine of ten, but about one magnetic run in fifty ended in another state."}}, "run_times": {"relaxation_and_ground_state": ["The learned potential PET-MAD, first guess at the structure, which DFT may not use (10 atoms): 10 s on 4 vCPUs (Intel Xeon).", "Our DFT code, r²SCAN+rVV10 single point, 2 runs (10 atoms, 25 k-points): 6 s and 8 s (spin-polarised) on 4 vCPUs (AMD EPYC).", "Our DFT code, r²SCAN+rVV10 relaxation (10 atoms, 25 k-points, 6 steps): 28 s on 4 vCPUs (Intel Xeon).", "Our DFT code, r²SCAN+rVV10 relaxation (10 atoms, 120 k-points, 2 steps): 6 s on 16 vCPUs (AMD EPYC).", "Our DFT code, r²SCAN+rVV10 single point with band energies, 2 runs (10 atoms, 25 k-points): 4 s (bands at 49 k-points) and 7 s (bands at 52 k-points) on 16 vCPUs.", "Our DFT code, r²SCAN+rVV10 single point with band energies (10 atoms, 25 k-points, bands at 28 k-points): 13 s on 4 vCPUs (Intel Xeon).", "Our DFT code, r²SCAN+rVV10+SOC single point with band energies, 2 runs (10 atoms, 25 k-points): 5 s (bands at 11 k-points) and 8 s (with a search for the band edges over many further k-points) on 16 vCPUs (AMD EPYC).", "Together these used 12 vCPU-minutes."]}}